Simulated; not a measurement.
{"formula": "Zn2(O2)F4", "space_group": "C2/m", "property": "effective masses", "method": {"name": "r²SCAN+rVV10 without spin–orbit coupling or phonons, as the bare bands' conductivity masses, averaged over each edge's carriers at 300 K", "program": "The DFT code and BoltzTraP2 26.3.1"}, "notes": ["The layers lie in the ab plane.", "A carrier's mass is the harmonic mean over directions.", "The distance to the next band is the least at one k-point, among the states within 0.1 eV of the edge.", "The masses are averaged over magnetic domains.", "The moments are held in their order, which a real crystal may have lost at 300 K. Another order, even of nearly the same energy, can halve or double a heavy mass.", "Values are capped at 50 mₑ. A heavier mass is only rough, and the interpolation's noise can make it far too light.", "The remaining notes are on the crystal's structure and ground state.", "Where the moments lie on non-metals, the gap in r²SCAN+rVV10 can be far narrower than a hybrid functional's.", "r²SCAN+rVV10 can choose the wrong magnetic order, or give one to a crystal that really has none."], "caution": "Some of these results are doubtful; see the notes after them.", "values": {"electron_mass_mₑ": 6.6, "electron_masses_by_direction_mₑ": {"along a": 3.2, "along b": 7.1, "along c": "over 50"}, "electron_mass_within_layers_mₑ": 4.4, "electron_density_of_states_mass_mₑ": 7.1, "effective_density_of_conduction_states_at_300_K_per_cm3": 4.8e+20, "distance_to_the_next_conduction_band_of_its_spin_eV": 0.28, "hole_mass_mₑ": 12, "hole_masses_by_direction_mₑ": {"along a": 5.2, "along b": 15, "along c": "over 50"}, "hole_mass_within_layers_mₑ": 7.8, "hole_density_of_states_mass_mₑ": 13, "effective_density_of_valence_states_at_300_K_per_cm3": 1.2e+21, "distance_to_the_next_valence_band_of_its_spin_eV": 0.13}, "structure": {"cell": {"a": 5.39, "b": 3.105, "c": 12.178, "beta": 90.57}, "sites": [["Zn", "4i", 0.0047, 0, 0.1735], ["O", "4i", 0.0201, 0, 0.4517], ["F", "4i", 0.3268, 0, 0.747], ["F", "4i", 0.3361, 0, 0.0942]], "relaxed_in": "r²SCAN+rVV10", "starting_structure": "a calculated one from the Alexandria database"}, "ground_state": {"method": "r²SCAN+rVV10", "program": "dft", "energy_above_hull_meV_per_atom": 76, "magnetic_order": "antiferromagnetic"}, "notes_on_the_results": {"notes": ["Electrons: 3.20 mₑ along a, 7.13 along b and over 100000 along c, with a harmonic mean of 6.62. Within the layers the mass runs from 3.20 mₑ along a to 7.13 along b, with a harmonic mean of 4.42. Their density-of-states mass, with all bands and valleys, is 7.14 mₑ. At the edge's own wavevector, the next band of its spin lies 0.39 eV higher. Among the states within 0.1 eV of the edge, that vertical distance falls to about 0.28 eV.", "Holes: 5.17 mₑ along a, 15.4 along b and over 28000 along c, with a harmonic mean of 11.6. Within the layers the mass runs from 5.17 mₑ along a to 15.4 along b, with a harmonic mean of 7.75. Their density-of-states mass, with all bands and valleys, is 13.1 mₑ. At the edge's own wavevector, the next band of its spin lies 0.24 eV lower. Among the states within 0.1 eV of the edge, that vertical distance falls to about 0.13 eV.", "The gap of these bands, 2.76 eV, is well under HSE06's, 4.65, so their edges may be other states than the real ones, or have other shapes.", "The magnetic cell is twice as large as the crystal's primitive cell. That folds the bands, so the next band can be the same one, brought from another wavevector.", "The remaining notes are on the crystal's structure and ground state.", "In its magnetic order, a distortion strains the crystal by up to 0.2% and shifts atoms by up to 0.07 Å, which is averaged out in the structure that is given."], "on_the_method": {"known_error": "We have no test on magnets or on bands as narrow as its electrons' and holes', whose masses depend strongly on the functional, and whose real carriers often hop as small polarons."}}, "run_times": {"this_property": ["r²SCAN+rVV10 single point with band energies, 5 runs (16 atoms, 192 k-points, spin-polarised): from 7 s (bands at 1 k-point) to 21 s (bands at 320 k-points) on 16 vCPUs (AMD EPYC), summing to 80 s.", "BoltzTraP2, band interpolation and Boltzmann transport (16 atoms, 8 bands, 399 irreducible k-points): 5 s on 4 vCPUs (Intel Xeon).", "Together these used 22 vCPU-minutes."]}}